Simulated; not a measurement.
{"subject": "ZnTe with Li on 6.25% of the Zn sites (1.1×10²¹ cm⁻³)", "series": ["Dopants on 6.25% of the Zn sites of ZnTe (1.1×10²¹ cm⁻³)", "Li on Zn in ZnTe"], "host": {"name": "ZnTe", "space_group": "F-43m", "conventional_vectors_ang": {"a": [6.081, 0.0, 0.0], "b": [0.0, 6.081, 0.0], "c": [0.0, 0.0, 6.081]}, "about": "Its lattice was relaxed beforehand in our DFT code, with r²SCAN+rVV10.", "conduction_edge_at": "Γ", "valence_edge_at": "Γ"}, "cell": {"about": "One neutral dopant in a periodic cell with the undoped lattice, so the dopants form an ordered array, all of them substitutional, with no pairs, clusters or compensating defects. It doesn't show whether so much can be dissolved, or how much of it would be active in a real sample. In particular, one neutral dopant can't form a negative DX centre by taking another's electron.", "formula": "Zn15Te16Li", "nearest_dopants_apart_ang": 10.5, "vectors_ang": [[-6.081, 6.081, 6.081], [6.081, -6.081, 6.081], [6.081, 6.081, -6.081]]}, "structure": {"method": "r²SCAN in VASP 6.6.1 (our patched build), on a k-mesh of 3×3×3, through Γ, with our own optimiser. PBEsol first relaxed 6 starts with no symmetry in a cell of 64 atoms: the dopant on its site, with its neighbours moved out or in, with a bond broken in either of two ways, and shaken. r²SCAN then relaxed the lowest few there, each with the symmetry that it nearly had, and the best once more with no symmetry and a bond stretched. The lowest, and up to three others that might be lower at this concentration, were then relaxed in this cell. A form with less symmetry is taken only if it's lower by about 0.03 eV. In r²SCAN, a dopant whose valence differs from the replaced atom's began with a moment, and unless one is given lost it, or was lower without it. A hybrid's own relaxation, which wasn't run, might trap a carrier that this leaves free.", "site": "Zn site, beside 4 Te", "point_group": "-43m", "keeps_the_site's_symmetry": true, "dopant's_move_ang": 0.0, "bonds_ang": ["Te 2.655", "Te 2.655", "Te 2.655", "Te 2.655"], "the_replaced_atom's_bonds_ang": ["Te 2.633", "Te 2.633", "Te 2.633", "Te 2.633"], "atoms_near_the_dopant_ang": ["Li 0.000 0.000 0.000", "Te 1.533 -1.533 -1.533", "Te -1.533 1.533 -1.533", "Te -1.533 -1.533 1.533", "Te 1.533 1.533 1.533"]}, "lattice_strain": {"method": "r²SCAN in VASP 6.6.1 (our patched build): the doped cell's stress, less the undoped cell's and corrected for the plane waves' cutoff and the forces left on its atoms, over the host's stiffness. This is the strain that would free the cell, to first order, averaged over the dopant's orientations. It includes the free carriers' own effect. The bands below are at the undoped lattice, and the gap's further change is the undoped host's under this strain, in r²SCAN.", "known_error": "Against measured lattices, for 17 dopants in Si, Ge, diamond, GaAs, GaSb and two oxides, the median error in the strain over the dopants' density was 0.25 Å³, or 9%, with every sign right, which passed our check. In those oxides, Nb's in SrTiO₃ was 1% too large, and Sn's in In₂O₃ 37% too small. It has no layered host.", "mean_linear_strain_percent": -0.044, "linear_strain_over_the_dopants'_density_ang3": -0.4, "gap's_further_change_eV": 0.007}, "bands": {"method": "Each method is a self-consistent run in VASP 6.6.1 (our patched build) on the structure above, with a Gaussian smearing of 0.08 eV and no spin–orbit coupling. Our own script unfolds its orbitals by projecting them on the host's Bloch states. A doped cell's band edge is where most of the weight of the host's edge state has gone, so the dopant's own states may lie in the gap beyond it. Where the dopant splits degenerate states, an edge or valley is the mean of those that fold onto one k-point of the cell. Changes are from the same cell with no dopant, and an edge's own shift is against the mean potential at the cores of the host's atoms beyond the dopant's neighbours. A share on an atom is that of the weight within all the atoms' spheres. Carriers count as free where over half of their orbital (or 35%, if that gives a whole number of them) lies on the host's few states nearest the edge, or nearly all on its nearest dozen, and the edge itself holds some. Two filled orbitals that share one such state evenly count as one. The plane waves reach 430 eV, with the PAW files Li_GW, Te_GW and Zn_GW. The undoped host's Fermi surface for that many carriers comes from fine k-meshes of its primitive cell, in the same method, at 0 K, and gives the rigid bands' values. The unfolded band's shift and slope at 4 pairs of k-points then give the values with the dopant, and those with the same carriers in a uniform background in its place. Those points lie away from the array's Bragg planes, on HSE06's surface for the nearest of 0.5, 1, 2 or 3 carriers in the cell. An ordered array also slows an orbital just by mixing in the host's states that it folds nearby, as a random alloy wouldn't. So the slope is divided by that which the same mixture of up to 14 of the nearest would have in the rigid bands. The Fermi level and the edges keep the array's repulsion between those states, except among nearly level ones, whose mean is taken. The optical mass is ne²/ε₀ωp², with ωp unscreened, so a measured plasma edge lies lower by about √ε∞. It has no enhancement by phonons. None of these functionals has the carriers' dynamical screening, which narrows a real doped crystal's gap, and only the hybrid has part of their exchange. The absorption edge is the lowest vertical transition that the carriers don't block, whether or not it's allowed, with no excitons or band tails. The band that holds no carriers is taken to shift as its edge does. The array folds host states near the valence edge onto each other, and the dopant's self-consistent potential mixes them. The scattering potential is the root-mean-square matrix element between those that first become nearly level, about 0.23 eV from the edge and 0.73 Å⁻¹ apart, times the cell's volume. Where a second band is nearly level at the same wavevector, the mean includes the element with it too, which may be zero by symmetry. In the Born approximation the rate of scattering between them goes as its square. It isn't a mobility, and says nothing of scattering between other states. It's left out where the dopant mixes them strongly with further levels.", "known_error": "The masses missed our check against measured plasma energies: for 10 pairs of host and dopant, HSE06's median error was 32%, and the meta-GGAs' 19 to 34%. In HSE06, Mo in In₂O₃ got no mass, and counts as a miss. P in Ge was within 1%, Sn in In₂O₃ about 10% too light, C in GaAs 45% too heavy, and Nb in SrTiO₃ 65% too light. Two labs' masses for Al in ZnO themselves differ by a factor of 1.8. The rise of the absorption edge, or of the Fermi level over the valence edge, missed our check: for 10 donors in oxides and GaN, HSE06's was always above the measured one, by a median of 0.24 eV, or 82%, and the meta-GGAs' by 0.23 to 0.29 eV. It had the right order in 39 of the 41 pairs of one lab's samples that differ by over 0.05 eV. The gap's narrowing by carriers missed our check: for Si in β-Ga₂O₃ and Zn in GaAs, HSE06 gave only about 12% of that inferred from measurements, and the meta-GGAs about 5%. In our tests on F in ZnO and Al in Si, a cutoff of 620 eV with finer grids moved the meta-GGAs' change of gap, Fermi level and mass by at most 1%. For Al in 54 atoms of Si, a finer k-mesh moved HSE06's by 3%, 1% and under 1%. The array's shape matters. For 147 dopants in two shapes of cell, scaled to one concentration, r²SCAN's change of gap differed by a median of 0.012 eV (28% of it), and for one in ten by over 0.04 eV, or more than its own size. Between two shapes of cell, for 120 donors and acceptors in r²SCAN, the dopant's effect on the Fermi level differed by a median of 0.006 eV (2% of its depth), and for one in ten by over 0.04 eV (9%). Its effect on the mass differed by under 4% of the mass for nine in ten. ", "HSE06, a screened hybrid": {"k_mesh": "2×2×2, shifted off Γ", "spin": "It was run without spin.", "outcome": "Each dopant gives 1 free hole to the host's valence band, or 1.1×10²¹ cm⁻³.", "undoped_gap_eV": 2.283, "gap_change_eV": 0.065, "conduction_edge": {"shift_eV": 0.15, "weight_kept_percent": 93, "on_the_dopant_percent": 0.3}, "valence_edge": {"shift_eV": 0.085, "weight_kept_percent": 98, "on_the_dopant_percent": 0.5}, "next_valleys": [{"band": "conduction", "at": "L", "from_the_edge_when_undoped_eV": 0.398, "change_eV": -0.032}], "free_holes": {"with_the_dopant": {"fermi_level_below_the_valence_edge_eV": 0.244, "fermi_level_below_the_conduction_edge_eV": 2.592, "absorption_edge's_rise_eV": 0.498, "optical_mass_in_electron_masses": 0.55, "unscreened_plasma_energy_eV": 1.67}, "undoped_in_a_uniform_background": {"gap_change_eV": -0.01, "fermi_level_below_the_valence_edge_eV": 0.26, "absorption_edge's_rise_eV": 0.44, "optical_mass_in_electron_masses": 0.527, "unscreened_plasma_energy_eV": 1.71}, "undoped_with_rigid_bands": {"fermi_level_below_the_valence_edge_eV": 0.255, "absorption_edge's_rise_eV": 0.445, "optical_mass_in_electron_masses": 0.527, "unscreened_plasma_energy_eV": 1.71, "states_at_the_fermi_level_per_eV_cm3": 6.8e+21}}, "band_at_the_fermi_surface": {"slope_over_the_undoped_band's": 0.96, "at_each_pair_of_k_points": [0.95, 0.95, 0.96, 0.96], "with_only_the_seven_nearest_put_down_to_the_array": 0.96, "with_the_array's_own_slowing": 0.94, "weight_kept_percent": 94, "on_the_dopant_percent": 0.8, "mostly_in_its_shell": "p", "on_the_replaced_atom_when_undoped_percent": 0.9}, "scattering_potential_for_holes_eV_ang3": 37.0}, "r²SCAN, a meta-GGA": {"k_mesh": "6×6×6, shifted off Γ", "spin": "It was run without spin.", "outcome": "Each dopant gives 1 free hole to the host's valence band, or 1.1×10²¹ cm⁻³.", "undoped_gap_eV": 1.86, "gap_change_eV": 0.095, "conduction_edge": {"shift_eV": 0.164, "weight_kept_percent": 92, "on_the_dopant_percent": 0.3}, "valence_edge": {"shift_eV": 0.07, "weight_kept_percent": 98, "on_the_dopant_percent": 0.5}, "next_valleys": [{"band": "conduction", "at": "L", "from_the_edge_when_undoped_eV": 0.355, "change_eV": -0.037}], "free_holes": {"with_the_dopant": {"fermi_level_below_the_valence_edge_eV": 0.234, "fermi_level_below_the_conduction_edge_eV": 2.189, "absorption_edge's_rise_eV": 0.515, "optical_mass_in_electron_masses": 0.568, "unscreened_plasma_energy_eV": 1.64}, "undoped_in_a_uniform_background": {"gap_change_eV": 0.02, "fermi_level_below_the_valence_edge_eV": 0.25, "absorption_edge's_rise_eV": 0.457, "optical_mass_in_electron_masses": 0.541, "unscreened_plasma_energy_eV": 1.68}, "undoped_with_rigid_bands": {"fermi_level_below_the_valence_edge_eV": 0.252, "absorption_edge's_rise_eV": 0.438, "optical_mass_in_electron_masses": 0.536, "unscreened_plasma_energy_eV": 1.69, "states_at_the_fermi_level_per_eV_cm3": 7e+21}, "rigid_bands'_change_with_spin_orbit_coupling": {"fermi_level's_depth_eV": 0.173, "optical_mass_percent": 22}}, "band_at_the_fermi_surface": {"slope_over_the_undoped_band's": 0.94, "at_each_pair_of_k_points": [0.94, 0.94, 0.95, 0.95], "with_only_the_seven_nearest_put_down_to_the_array": 0.94, "with_the_array's_own_slowing": 0.93, "weight_kept_percent": 93, "on_the_dopant_percent": 0.8, "mostly_in_its_shell": "p", "on_the_replaced_atom_when_undoped_percent": 1.1}, "scattering_potential_for_holes_eV_ang3": 37.0}, "TASK, a meta-GGA made for band gaps": {"k_mesh": "6×6×6, shifted off Γ", "spin": "It was run without spin.", "outcome": "Each dopant gives 1 free hole to the host's valence band, or 1.1×10²¹ cm⁻³.", "undoped_gap_eV": 2.618, "gap_change_eV": 0.099, "conduction_edge": {"shift_eV": 0.174, "weight_kept_percent": 91, "on_the_dopant_percent": 0.2}, "valence_edge": {"shift_eV": 0.075, "weight_kept_percent": 98, "on_the_dopant_percent": 0.4}, "next_valleys": [{"band": "conduction", "at": "L", "from_the_edge_when_undoped_eV": 0.263, "change_eV": -0.037}], "free_holes": {"with_the_dopant": {"fermi_level_below_the_valence_edge_eV": 0.239, "fermi_level_below_the_conduction_edge_eV": 2.955, "absorption_edge's_rise_eV": 0.509, "optical_mass_in_electron_masses": 0.568, "unscreened_plasma_energy_eV": 1.64}, "undoped_in_a_uniform_background": {"gap_change_eV": 0.024, "fermi_level_below_the_valence_edge_eV": 0.257, "absorption_edge's_rise_eV": 0.453, "optical_mass_in_electron_masses": 0.536, "unscreened_plasma_energy_eV": 1.69}, "undoped_with_rigid_bands": {"fermi_level_below_the_valence_edge_eV": 0.258, "absorption_edge's_rise_eV": 0.43, "optical_mass_in_electron_masses": 0.532, "unscreened_plasma_energy_eV": 1.7, "states_at_the_fermi_level_per_eV_cm3": 6.8e+21}}, "band_at_the_fermi_surface": {"slope_over_the_undoped_band's": 0.94, "at_each_pair_of_k_points": [0.93, 0.93, 0.94, 0.94], "with_only_the_seven_nearest_put_down_to_the_array": 0.93, "with_the_array's_own_slowing": 0.92, "weight_kept_percent": 93, "on_the_dopant_percent": 0.7, "mostly_in_its_shell": "p", "on_the_replaced_atom_when_undoped_percent": 1.1}, "scattering_potential_for_holes_eV_ang3": 37.0}, "LAK, a meta-GGA made for gaps and bonding": {"k_mesh": "6×6×6, shifted off Γ", "spin": "It was run without spin.", "outcome": "Each dopant gives 1 free hole to the host's valence band, or 1.1×10²¹ cm⁻³.", "undoped_gap_eV": 2.134, "gap_change_eV": 0.077, "conduction_edge": {"shift_eV": 0.152, "weight_kept_percent": 91, "on_the_dopant_percent": 0.2}, "valence_edge": {"shift_eV": 0.075, "weight_kept_percent": 98, "on_the_dopant_percent": 0.5}, "next_valleys": [{"band": "conduction", "at": "L", "from_the_edge_when_undoped_eV": 0.256, "change_eV": -0.026}], "free_holes": {"with_the_dopant": {"fermi_level_below_the_valence_edge_eV": 0.236, "fermi_level_below_the_conduction_edge_eV": 2.446, "absorption_edge's_rise_eV": 0.497, "optical_mass_in_electron_masses": 0.573, "unscreened_plasma_energy_eV": 1.64}, "undoped_in_a_uniform_background": {"gap_change_eV": 0.005, "fermi_level_below_the_valence_edge_eV": 0.251, "absorption_edge's_rise_eV": 0.44, "optical_mass_in_electron_masses": 0.546, "unscreened_plasma_energy_eV": 1.68}, "undoped_with_rigid_bands": {"fermi_level_below_the_valence_edge_eV": 0.252, "absorption_edge's_rise_eV": 0.437, "optical_mass_in_electron_masses": 0.542, "unscreened_plasma_energy_eV": 1.68, "states_at_the_fermi_level_per_eV_cm3": 7e+21}}, "band_at_the_fermi_surface": {"slope_over_the_undoped_band's": 0.95, "at_each_pair_of_k_points": [0.94, 0.94, 0.95, 0.95], "with_only_the_seven_nearest_put_down_to_the_array": 0.94, "with_the_array's_own_slowing": 0.93, "weight_kept_percent": 94, "on_the_dopant_percent": 0.8, "mostly_in_its_shell": "p", "on_the_replaced_atom_when_undoped_percent": 1.2}, "scattering_potential_for_holes_eV_ang3": 35.0}, "agreement": "The methods agree on the number of free carriers. At the undoped lattice the gap widens in HSE06, r²SCAN, TASK and LAK. Against the rigid bands', the optical mass changes by no more than 8% in HSE06, r²SCAN, TASK and LAK."}, "run_times": ["PBEsol relaxation of a doped cell in VASP, 6 runs (64 atoms): 243 to 397 s each on 16 vCPUs (AMD EPYC, Intel Xeon).", "r²SCAN relaxation of a doped cell in VASP, 2 runs (64 atoms): 1,446 to 4,843 s each on 32 vCPUs (AMD EPYC, Intel Xeon).", "r²SCAN relaxation of a doped cell in VASP (32 atoms): 518 s on 16 vCPUs (AMD EPYC).", "r²SCAN bands of the doped cell in VASP (32 atoms): 470 s on 32 vCPUs (Intel Xeon).", "r²SCAN stress of the doped cell in VASP (32 atoms): 841 s on 16 vCPUs (Intel Xeon).", "r²SCAN stress of the undoped cell in VASP (32 atoms): 953 s on 16 vCPUs (AMD EPYC).", "r²SCAN bands of the undoped cell in VASP (32 atoms): 492 s on 32 vCPUs (AMD EPYC).", "r²SCAN bands of the undoped cell with carriers in a uniform background in VASP (32 atoms): 574 s on 32 vCPUs (AMD EPYC).", "TASK bands of the doped cell in VASP (32 atoms): 537 s on 32 vCPUs (AMD EPYC).", "TASK bands of the undoped cell in VASP (32 atoms): 635 s on 32 vCPUs (AMD EPYC).", "TASK bands of the undoped cell with carriers in a uniform background in VASP (32 atoms): 654 s on 32 vCPUs (AMD EPYC).", "LAK bands of the doped cell in VASP (32 atoms): 512 s on 32 vCPUs (Intel Xeon).", "LAK bands of the undoped cell in VASP (32 atoms): 545 s on 32 vCPUs (AMD EPYC).", "LAK bands of the undoped cell with carriers in a uniform background in VASP (32 atoms): 516 s on 32 vCPUs (Intel Xeon).", "HSE06 bands of the doped cell in VASP (32 atoms): 1,272 s on 32 vCPUs (AMD EPYC).", "HSE06 bands of the undoped cell in VASP (32 atoms): 2,771 s on 32 vCPUs (Intel Xeon).", "HSE06 bands of the undoped cell with carriers in a uniform background in VASP (32 atoms): 2,860 s on 32 vCPUs (AMD EPYC)."]}